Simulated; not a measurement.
{"formula": "Ce2In", "space_group": "P6_3/mmc", "property": "a calculation that gave no result", "of": {"calculation": "the vibrations' shifts with pressure"}, "method": {"name": "the vibrations' shifts with pressure, for the crystal as relaxed in r²SCAN", "program": "dft"}, "notes": ["The remaining notes are on the crystal's structure and ground state.", "r²SCAN leaves the 4f electron of trivalent Ce at the Fermi level, which can make an insulator a metal. A partly filled 4f shell has several states in r²SCAN, and a calculation can end in one that is up to 0.1 eV per atom above the lowest.", "r²SCAN can give a metal moments that are too large, or that the real one lacks, and can choose the wrong order."], "caution": "The crystal's structure or ground state is in some doubt; see the notes after the results.", "structure": {"cell": {"a": 5.582, "c": 6.751}, "sites": [["Ce", "2a", 0, 0, 0], ["Ce", "2c", "1/3", "2/3", 0.25], ["In", "2d", "1/3", "2/3", 0.75]], "relaxed_in": "r²SCAN", "starting_structure": "a calculated one from the Materials Project"}, "ground_state": {"method": "r²SCAN", "program": "dft", "energy_above_hull_meV_per_atom": 0, "magnetic_order": "ferromagnetic", "kind_of_order_is_decided_in_this_method": false}, "notes_on_the_results": {"notes": ["No shifts with pressure are given, since the energy jumps in a strained cell, as it does where the electrons end in another state.", "The remaining notes are on the crystal's structure and ground state.", "The magnetic order is undecided, since an order that lay near or below parallel spins in rougher runs has no final run on this structure.", "A distortion to a lower symmetry strains the crystal by up to 0.4% and shifts atoms by up to 0.03 Å, which is averaged out in the structure that is given."]}, "run_times": {"this_calculation": ["r²SCAN relaxation in a fixed cell, 4 runs (24 atoms, 140 k-points, spin-polarised): from 28 min (5 steps) to 41 min (6 steps) on 16 vCPUs (AMD EPYC), summing to 2.1 h.", "r²SCAN relaxation in a fixed cell, 3 runs (24 atoms, 140 k-points, spin-polarised): from 46 min (4 steps) to 93 min (7 steps) on 32 vCPUs (AMD EPYC), summing to 3.6 h.", "r²SCAN relaxation in a fixed cell, with its SCF unconverged, 2 runs (24 atoms, 140 k-points, spin-polarised): 16 to 17 min each on 16 vCPUs (AMD EPYC).", "Together these used 157 vCPU-hours."]}}